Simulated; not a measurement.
{"formula": "ZrNiGa2", "space_group": "I4mm", "property": "surface energy and work function", "of": {"face": "(1 0 1)", "terminations": ["Ga, with 3 Zr at 0.77 Å beneath it as cut", "Ni, with 3 Ga at 0.90 Å beneath it as cut"]}, "method": {"name": "r²SCAN on a slab", "program": "dft", "known_error": "In our r²SCAN tests, work functions were 0.2 eV too low on average and up to 0.7 (37 faces of 16 crystals), and five elements' mean surface energies within 21% of measurement; compounds' are untested."}, "notes": ["The slab has no spin, so any moment that Ni would take up at the face is left out.", "The surface stress is rough: in our test on one face of a metal, it went from 0.8 to 1.9 N/m with the mesh and the thickness.", "The cut isn't flat, but goes round some atoms.", "The cut breaks 21.0 Zr–Ga (2.81 to 3.11 Å), 12.2 Ni–Ga (2.42 to 2.61 Å), 10.0 Ga–Ga (2.66 to 3.15 Å), 7.7 Zr–Ni (2.79 to 2.99 Å) and 3.3 Zr–Zr (3.55 to 3.65 Å) bonds per nm², for the two new faces together.", "The slab's two sides differ, so its energy and stress are their means, and any pair of numbers is in the order of the terminations.", "The slab is bare and stoichiometric. A learned potential (PET-OMat) chose its cut and starting positions, from which r²SCAN relaxed it, with its middle held. A reconstruction may have been missed, and no other thickness was tried.", "The remaining notes are on the crystal's structure and ground state.", "A real form can lie above another if it is made at high pressure or temperature. DFT can also misrank two forms, as r²SCAN puts rutile above anatase, and hcp Co above bcc."], "caution": "The crystal's structure or ground state is in some doubt; see the notes after the results.", "structure": {"cell": {"a": 12.297, "c": 8.072}, "sites": [["Zr", "2a", 0, 0, 0], ["Zr", "2a", 0, 0, 0.438], ["Zr", "8c", 0.2033, 0.2033, 0.569], ["Zr", "8d", 0.2864, 0, 0.0604], ["Ni", "4b", 0, 0.5, 0.3314], ["Ni", "8c", 0.1626, 0.1626, 0.9039], ["Ni", "8d", 0.2175, 0, 0.4162], ["Ga", "8c", 0.1343, 0.1343, 0.2215], ["Ga", "8d", 0.1586, 0, 0.728], ["Ga", "8d", 0.3824, 0, 0.5799], ["Ga", "16e", 0.1407, 0.3522, 0.3171]], "relaxed_in": "r²SCAN", "starting_structure": "a calculated one from the Materials Project", "slab": {"atoms": 80, "thickness_A": 13.5, "surface_cell": {"a": 9.59, "b": 9.59, "gamma": 79.8}}}, "values": {"mean_surface_energy_J_per_m2": 1.82, "work_function_eV": [4.04, 4.35], "mean_tensile_surface_stress_averaged_over_directions_N_per_m": 2.6, "outer_atoms_move_out_from_slab_middle_A": [{"Ga": -0.25}, {"Ni": -0.45}]}, "ground_state": {"method": "r²SCAN", "program": "dft", "energy_above_hull_meV_per_atom": 13, "magnetic_order": "none"}, "notes_on_the_results": {"notes": ["Another cut of this face gives 1.8 J/m², as the mean of its two sides.", "The remaining notes are on the crystal's structure and ground state.", "The crystal lies 13 meV per atom above another structure of this formula, one from Alexandria in space group Cmcm."]}, "run_times": {"this_property": ["The learned potential PET-OMat, first guess at the structure, which DFT may not use (40 atoms): 10 s on 4 vCPUs (Intel Xeon).", "The learned potential PET-OMat, screening and relaxations of candidate slabs, 4 runs: from 68 s (at most 112 atoms, 1 face) to 2.4 min (at most 112 atoms, 3 faces) on 16 vCPUs (AMD EPYC), summing to 7.5 min.", "r²SCAN relaxation in a fixed cell, 5 runs (80 atoms, cell with vacuum): from 3.0 min (15 k-points, 6 steps) to 7.1 min (20 k-points, 8 steps) on 16 vCPUs (Intel Xeon), summing to 22 min.", "r²SCAN single point, 8 runs: from 73 s (80 atoms, 35 k-points, cell with vacuum) to 8.5 min (80 atoms, 42 k-points, cell with vacuum) on 16 vCPUs, summing to 40 min.", "Together these used 18 vCPU-hours.", "These runs were for 5 cuts of its faces together."]}}